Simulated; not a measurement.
{"formula": "Y6Ge3TeS2", "space_group": "C2/m", "property": "band gap", "method": {"name": "HSE06, without phonons or spin–orbit coupling, but for the values that name the coupling", "program": "dft", "known_error": "In our tests HSE06 closed several narrow gaps, of up to 0.3 eV, and an optical one of 0.75 eV. A zero can also be false where the real crystal has a lower symmetry."}, "notes": ["The calculation keeps the crystal's symmetry, so it could miss a gap that needs orbitals or charges to order, or atoms to pair."], "structure": {"cell": {"a": 17.967, "b": 4.108, "c": 8.281, "beta": 103.54}, "sites": [["Y", "4i", 0.1663, 0, 0.0866], ["Y", "4i", 0.1749, 0, 0.5841], ["Y", "4i", 0.4992, 0, 0.2303], ["Ge", "2a", 0, 0, 0], ["Ge", "4i", 0.3355, 0, 0.6692], ["Te", "2c", 0, 0, 0.5], ["S", "4i", 0.3313, 0, 0.1637]], "relaxed_in": "r²SCAN+rVV10", "starting_structure": "a calculated one from the Alexandria database"}, "values": {"band_gap_eV": 0.0, "band_gap_with_spin_orbit_eV": 0.0}, "ground_state": {"method": "r²SCAN+rVV10", "program": "dft", "energy_above_hull_meV_per_atom": 54, "band_gap_eV": 0.0, "band_gap_with_spin_orbit_eV": 0.0, "magnetic_order": "none"}, "notes_on_the_results": {"notes": ["When HSE06 is made self-consistent with spin–orbit coupling, there is still no gap."]}, "run_times": {"this_property": ["HSE06 single point with band energies (12 atoms, 80 k-points, bands at 7 k-points): 36 s on 16 vCPUs (AMD EPYC).", "r²SCAN+SOC single point with band energies (12 atoms, 96 k-points, with a search for the band edges over many further k-points): 50 s on 16 vCPUs (AMD EPYC).", "HSE06+SOC single point with band energies (12 atoms, 80 k-points, bands at 3 k-points): 3.3 min on 32 vCPUs (AMD EPYC).", "r²SCAN single point (12 atoms, 36 k-points): 9 s on 4 vCPUs (AMD EPYC).", "r²SCAN single point (12 atoms, 288 k-points): 10 s on 16 vCPUs (AMD EPYC).", "r²SCAN single point with band energies (12 atoms, 160 k-points, bands at 225 k-points): 21 s on 16 vCPUs (AMD EPYC).", "Together these used 2.3 vCPU-hours."]}}